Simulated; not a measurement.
{"formula": "La4RuZn", "space_group": "C2/c", "property": "optical response and colour of a metal", "method": {"name": "r²SCAN", "program": "dft", "known_error": "In our tests on 21 metals, its reflectance near 633 nm missed the measured one by 4 percentage points in the median, but by 19 to 28 in copper, TiN and AuAl₂, and in an earlier test by 38 in VN."}, "notes": ["The spectrum is that of independent particles, without local fields or spin–orbit coupling. The free electrons' damping isn't calculated, but taken as 0.1 eV. The transitions between bands are smeared by 0.1 eV, and their lifetimes, which would smooth peaks and dips, are left out.", "A reflectance is a flat surface's at normal incidence, and the colour is that of its mirror reflection in daylight. They and ε are means over polarisations. The film is free-standing and has that mean ε, and the sunlight is AM1.5G. The sphere is far smaller than the wavelength, and a value for a range is a mean over photon energy. The dip is the lowest clear local minimum from 390 to 750 nm, and its place is only rough.", "r²SCAN misplaces the f levels of La, so the transitions from or to them are unreliable.", "The lowest plasmon is taken as the first energy at which ε₁ rises through zero with an ε₂ under 2, or under 5 if that zero is sharp. The strongest peak of energy loss can lie far higher. Over 8 eV ε₁ often grazes zero, so the plasmon can be many eV wide, and another zero could have counted. Its energy hasn't been tested against measurement."], "structure": {"cell": {"a": 9.259, "b": 14.442, "c": 7.207, "beta": 127.37}, "sites": [["La", "8f", 0.177, 0.2327, 0.186], ["La", "8f", 0.2351, 0.0193, 0.7725], ["Ru", "4e", 0, 0.1172, 0.25], ["Zn", "4e", 0, 0.6241, 0.25]], "relaxed_in": "r²SCAN", "starting_structure": "a calculated one from the Alexandria database"}, "values": {"unscreened_plasma_energy_of_free_electrons_eV": 1.93, "least_unscreened_plasma_energy_over_polarisations_eV": 1.73, "polarisation_of_plasmon_and_onset": "in the direction in which the crystal conducts best", "lowest_plasmon_eV": 11.02, "interband_onset_eV": null, "reflectance_percent": {"450 nm": 49, "550 nm": 52, "633 nm": 51, "650 nm": 50}, "permittivity_at_633_nm": {"ε1": 1.2, "ε2": 18}, "dip_in_reflectance": {"wavelength_nm": 410, "reflectance_percent": 45}, "interband_ε2": {"0.5 eV": 62, "0.75 eV": 46, "1 eV": 34, "1.25 eV": 26, "1.5 eV": 19, "2 eV": 18, "3 eV": 12, "5 eV": 6.4}, "colour_CIELAB": {"L*": 77, "a*": -1, "b*": 2, "C*": 3}, "sunlight_absorbed_by_an_opaque_piece_percent": 44, "daylight_through_a_10_nm_film_percent": 27, "width_of_hyperbolic_range_eV": 0.0, "absorption_of_a_small_sphere_in_water_um2_per_um3": {"400 to 700 nm": 18, "700 to 1350 nm": 6.5}, "mean_interband_ε2_from_800_to_2500_nm": 36}, "ground_state": {"method": "r²SCAN", "program": "dft", "energy_above_hull_meV_per_atom": 86, "magnetic_order": "none"}, "notes_on_the_results": {"notes": ["The free electrons' plasma energy is 1.93 eV (2.1 at 5° from a, 1.9 along b and 1.7 nearly perpendicular to the ab plane). The plasmon is given for light polarised in the direction in which the crystal conducts best. That polarisation's ε₁ first rises through zero at 1.72 eV, but with an ε₂ of 16 that is too damped to count as a plasmon. The lowest zero that is sharp, or has little loss, is the plasmon at 11.02 eV.", "For light polarised in the direction in which the crystal conducts best, the ε₂ of the transitions between bands is already over 1 at 0.3 eV, the lowest energy that is looked at, so no onset is given. A clear window, in which it stays under 1 just above the plasmon, is looked for only where the plasmon lies under 5 eV.", "At 633 nm, by axis, ε is −0.28 + 18i along c, 0.23 + 18i along b and 3.6 + 17i perpendicular to the bc plane. Depending on the polarisation, the reflectance runs from 48 to 52%, a contrast of 5 points by the unrounded values.", "The absorption of a small sphere of it in water has no strong, clear peak between 0.5 and 5 eV, but rises to 85 μm² per μm³ by 5 eV. The sphere's plasmon needs ε₁ near −3.5 and a small ε₂.", "From 0.40 eV to 1.04 eV, ε₁ is negative for one polarisation and positive for another, and that is the widest of several such stretches. But to count as hyperbolic it has to be larger in size than ε₂ in both, and no such range is 0.05 eV wide. Within that stretch it comes nearest at 0.60 eV, where ε is −13 + 61i nearly perpendicular to the bc plane and 11 + 53i at 9° from c.", "The remaining notes are on the crystal's structure and ground state.", "Another structure of this formula, one built by analogy with a form of La₄MgRu, in space group F-43m, lies 64 meV per atom below the crystal."]}, "run_times": {"this_property": ["r²SCAN single point with independent-particle optics (12 atoms, 175 k-points, 282 bands, k·p interpolation between the k-points): 1.8 min on 16 vCPUs (Intel Xeon)."]}}